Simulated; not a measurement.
{"formula": "CaAu4Al4", "space_group": "P4_2/nmc", "property": "electric field gradients and quadrupole couplings", "method": {"name": "r²SCAN", "program": "dft", "known_error": "These runs use's own PAW data, which differ from the ground state's."}, "notes": ["The gradients are for atoms at rest. Vzz is the tensor's principal value of largest size. A coupling is the size of eQVzz/h, for the isotope's tabulated quadrupole moment Q (Stone, IAEA, INDC(NDS)-0833, 2021).", "Spin–orbit coupling is left out, which can move the gradients at and beside Au. In our tests it moved some heavy elements' by next to nothing, and Bi's in Bi₂Se₃ by over half."], "caution": "Some of these results are doubtful; see the notes after them.", "structure": {"origin_choice": 2, "cell": {"a": 6.324, "c": 8.654}, "sites": [["Ca", "2a", 0.75, 0.25, 0.75], ["Au", "8g", 0.25, 0.0297, 0.5559], ["Al", "8g", 0.25, 0.0167, 0.8539]], "relaxed_in": "r²SCAN", "starting_structure": "a calculated one from the Alexandria database"}, "values": {"sites": {"Ca": {"Vzz_1e21_V_per_m2": -2.3, "asymmetry": 0.0, "isotope": "43Ca", "quadrupole_coupling_size_MHz": 2.27, "highest_NQR_line_MHz": 0.486}, "Au": {"Vzz_1e21_V_per_m2": -18.8, "asymmetry": 0.09, "Vzz_axis": "at 48° to its shortest bond (to Al)", "isotope": "197Au", "quadrupole_coupling_size_MHz": 248, "highest_NQR_line_MHz": 124}, "Al": {"Vzz_1e21_V_per_m2": 0.94, "asymmetry": 0.48, "isotope": "27Al", "quadrupole_coupling_size_MHz": 3.33, "highest_NQR_line_MHz": 0.96}}}, "ground_state": {"method": "r²SCAN", "program": "dft", "energy_above_hull_meV_per_atom": 73, "magnetic_order": "none"}, "notes_on_the_results": {"notes": ["Among the atoms of Au, Vzz lies along 4 different directions.", "By Löwdin's projections in the DFT code, Au's d orbitals hold 9.61 electrons, and dxy + dx²−y² − (dxz + dyz)/2 − dz² is +0.08, with z along the axis of Vzz. These counts move charge from anions to cations, so they compare only between sites with like neighbours, and to about 0.03 electron. A positive imbalance makes Vzz more positive, but uneven p orbitals, which aren't counted, often outweigh it.", "The gradient at Au is less sure than the known error says. Those of linear gold(I) were 11 to 38% too small, and those of square-planar gold(III) up to 1.9 mm/s off, most of all where the measured one is near zero.", "At Ca and Al, a coarser mesh of k-points may change the gradient by up to a quarter, or by 0.04 × 10²¹ V/m² where it is small."]}, "run_times": {"this_property": ["r²SCAN single point with electric field gradients (18 atoms, 500 k-points): 84 s on 4 vCPUs (Intel Xeon).", "r²SCAN single point with electric field gradients on a coarser k-mesh as a check (18 atoms, 256 k-points): 53 s on 4 vCPUs (Intel Xeon).", "r²SCAN single point (18 atoms, 256 k-points): 25 s on 4 vCPUs (AMD EPYC).", "Together these used 11 vCPU-minutes."]}}